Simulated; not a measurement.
{"formula": "Li5TaO5", "space_group": "C2/m", "property": "band gap under pressure", "method": {"name": "r²SCAN, from cells of slightly less and more volume with the shape and atoms relaxed, at 0 K", "program": "dft", "known_error": "In our tests of r²SCAN on nine mostly stiff crystals without moments, the gap's dE/d ln V was on average 1.0 eV from the measured one and its dE/dP 7 meV per GPa, though a soft crystal's error per GPa can be many times that."}, "notes": ["The slopes leave out spin–orbit coupling, which can change them.", "The remaining notes are on the crystal's structure and ground state.", "In a wide-gap oxide of Ti, V, Nb, Ta, Mo or W, the gap in r²SCAN is typically 0 to 15% below the measured edge of absorption, by our tests."], "caution": "Some of these results are doubtful; see the notes after them.", "structure": {"cell": {"a": 9.709, "b": 3.993, "c": 5.794, "beta": 108.63}, "sites": [["Li", "2a", 0, 0, 0], ["Li", "4i", 0.2857, 0, 0.1534], ["Li", "4i", 0.308, 0, 0.6393], ["Ta", "2c", 0, 0, 0.5], ["O", "2d", 0, 0.5, 0.5], ["O", "4i", 0.1459, 0, 0.3265], ["O", "4i", 0.1568, 0, 0.8177]], "relaxed_in": "r²SCAN", "starting_structure": "a calculated one from the Materials Project"}, "values": {"gap_slope_with_pressure_meV_per_GPa": 10.5, "gap_slope_with_log_volume_eV": -1.12, "least_direct_gap_slope_with_log_volume_eV": 0.65, "hydrostatic_bulk_modulus_GPa": 107}, "ground_state": {"method": "r²SCAN", "program": "dft", "energy_above_hull_meV_per_atom": 4, "band_gap_eV": 4.33, "band_gap_with_spin_orbit_eV": 4.27, "magnetic_order": "none"}, "notes_on_the_results": {"notes": ["With 2% less and more volume (steps of 0.02 in ln V), and the shape and atoms relaxed, the pressure changes by +2.23 and −2.06 GPa, which is a bulk modulus of 107 GPa. Each 1% of volume changes a by 0.46%, b by 0.18% and c by 0.36%, and the angles too.", "The r²SCAN gap changes by +22 meV when squeezed and by −23 meV when stretched, so dE/d ln V is −1.12 eV and dE/dP is 10.5 meV per GPa.", "The least direct gap changes by −14 meV when squeezed and by +12 meV when stretched, so its dE/d ln V is 0.65 eV and its dE/dP is −6.1 meV per GPa.", "A slope of under 1 eV in the volume is within the method's error, so even its sign is unsure.", "The remaining notes are on the crystal's structure and ground state.", "Learned potentials relaxed some other structures of this formula and put them higher, and DFT didn't calculate them, so one may still be lower."]}, "run_times": {"this_property": ["r²SCAN relaxation in a fixed cell, 7 runs (11 atoms, 392 k-points): from 7 s (3 steps) to 30 s (5 steps) on 16 vCPUs, summing to 98 s.", "r²SCAN single point with band energies, 3 runs (11 atoms, 100 k-points, bands at 88 k-points): 4 to 9 s each on 4 vCPUs, summing to 17 s.", "Together these used 27 vCPU-minutes."]}}